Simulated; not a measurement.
{"formula": "Ca2Si2O5(OH)2·H2O", "space_group": "Fdd2", "property": "electronic permittivity and Born charges", "method": {"name": "HSE06 perturbation theory, with the ions held, on the structure from r²SCAN", "program": "dft", "known_error": "In our tests of HSE06 on 19 crystals without moments, the electronic permittivity was typically 2% from the measured one, and at worst 35% too low, but no tested crystal was molecular or hydrogen-bonded."}, "notes": ["The indices and the reflectance, at normal incidence, hold well below the gap and above the vibrations, and the polarisability is by Clausius and Mossotti's relation. A single permittivity is a mean over directions, and the single index and the reflectance follow from the mean electronic permittivity. The principal indices are listed lowest first, and the birefringence is their spread.", "Tensors have x along a and y in the plane of a and b, and a Born tensor is that of the atom at its site's listed position, with a row for each direction of the field. An element's sites are numbered in the structure's order.", "The structure's stability wasn't tested in HSE06.", "The remaining notes are on the crystal's structure and ground state.", "The gap in r²SCAN is typically 20 to 30% too narrow, by our tests."], "values": {"electronic_permittivity": 2.6, "refractive_index": 1.61, "principal_refractive_indices": [1.607, 1.615, 1.617], "birefringence": 0.01, "reflectance_below_the_gap": 0.055, "electronic_polarisability_Å3_per_formula_unit": 13.6, "electronic_permittivity_tensor": [[2.58, 0, 0], [0, 2.61, 0], [0, 0, 2.62]], "born_charges_e": [{"site": "Ca", "mean": 2.38, "tensor": [[2.47, 0.04, -0.1], [-0.03, 2.28, -0.1], [-0.06, -0.1, 2.38]]}, {"site": "H1", "mean": 0.77, "tensor": [[0.5, -0.37, 0.38], [-0.3, 0.95, -0.62], [0.29, -0.57, 0.87]]}, {"site": "H2", "mean": 0.62, "tensor": [[0.54, 0.25, 0.24], [0.28, 0.69, 0.31], [0.3, 0.38, 0.63]]}, {"site": "Si", "mean": 3.03, "tensor": [[2.98, 0.05, -0.13], [0.27, 3.11, 0.06], [-0.09, -0.1, 3.0]]}, {"site": "O1", "mean": -1.89, "tensor": [[-1.86, -0.85, 0], [-0.95, -2.59, 0], [0, 0, -1.21]]}, {"site": "O2", "mean": -1.23, "tensor": [[-1.17, -0.11, 0], [-0.17, -1.32, 0], [0, 0, -1.2]]}, {"site": "O3", "mean": -1.82, "tensor": [[-1.65, 0.23, 0.03], [0.18, -1.89, -0.21], [0.05, -0.08, -1.92]]}, {"site": "O4", "mean": -1.61, "tensor": [[-1.66, 0.01, 0.4], [0.16, -1.59, -0.16], [0.38, -0.02, -1.56]]}, {"site": "O5", "mean": -1.82, "tensor": [[-1.66, -0.05, 0.05], [-0.1, -1.6, 0.25], [0.05, 0.23, -2.19]]}]}, "measured": ["Measured: refractive index 1.62 (suolunite, at 589 nm, middle principal value).", "Measured: refractive index 1.61 (suolunite, at 589 nm, least principal value)."], "structure": {"cell": {"a": 11.066, "b": 19.787, "c": 5.991}, "sites": [["Ca", "16b", 0.0895, 0.1743, 0], ["H", "16b", -0.0021, 0.1826, 0.4824], ["H", "16b", 0.047, 0.0294, 0.075], ["Si", "16b", 0.09, 0.0662, 0.4975], ["O", "8a", 0, 0, 0.4988], ["O", "8a", 0, 0, 0.9733], ["O", "16b", 0.0331, 0.124, 0.653], ["O", "16b", 0.0334, 0.2859, 0.8621], ["O", "16b", 0.1217, 0.0877, 0.2476]], "relaxed_in": "r²SCAN", "starting_structure": "a measured one from the Crystallography Open Database"}, "ground_state": {"method": "r²SCAN", "program": "dft", "energy_above_hull_meV_per_atom": 0, "magnetic_order": "none"}, "run_times": {"this_property": ["HSE06 single point (32 atoms, 12 k-points): 24 s on 16 vCPUs (AMD EPYC).", "HSE06 DFPT permittivity and Born charges with their ground state (32 atoms, 12 k-points, further k-points of its own for the field's response): 64 s on 16 vCPUs (AMD EPYC).", "Together these used 23 vCPU-minutes."]}}